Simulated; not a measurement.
{"formula": "BaCaGeS4", "space_group": "P2_1/m", "property": "surface energy and band edges", "of": {"face": "(0 0 1)", "termination": "Ba, with S at 0.59 Å beneath it as cut"}, "method": {"name": "r²SCAN+rVV10 on a slab, with HSE06 for the band edges that are marked so", "program": "dft", "known_error": "In our tests on ten faces, ionisation energies were on average 0.4 eV off in HSE06 and 0.8 in r²SCAN, and up to 1.1 and 1.7 too low (MgO), and seven faces' affinities 0.3 and 0.4 eV off on average, and up to 0.9 and 1.2; the surface energy is untested."}, "notes": ["The cut breaks 13.6 Ba–S (3.15 to 3.28 Å) bonds per nm², for the two new faces together.", "The slab is bare and stoichiometric. A learned potential (PET-OMat) chose its cut and starting positions, from which r²SCAN+rVV10 relaxed it, with its middle held. A reconstruction may have been missed.", "The remaining notes are on the crystal's structure and ground state.", "The gap in r²SCAN+rVV10 is typically 20 to 30% too narrow, by our tests."], "caution": "Some of these results are doubtful; see the notes after them.", "values": {"surface_energy_J_per_m2": 0.56, "ionisation_energy_eV": 3.58, "electron_affinity_eV": 0.78, "ionisation_energy_hse06_eV": 3.91, "electron_affinity_hse06_eV": 0.48, "gap_at_face_eV": 2.81, "tensile_surface_stress_averaged_over_directions_N_per_m": 0.2, "outer_atoms_move_out_from_slab_middle_A": {"Ba": -0.31}}, "structure": {"cell": {"a": 6.6, "b": 6.697, "c": 8.36, "beta": 107.79}, "sites": [["Ba", "2e", 0.2382, 0.25, 0.4342], ["Ca", "2e", 0.27, 0.25, 0.9452], ["Ge", "2e", 0.7217, 0.25, 0.8179], ["S", "2e", 0.9109, 0.25, 0.64], ["S", "2e", 0.9233, 0.25, 0.0789], ["S", "4f", 0.5004, 0.0051, 0.2319]], "relaxed_in": "r²SCAN+rVV10", "starting_structure": "a calculated one, made by putting other elements into a structure from the Materials Project or the Crystallography Open Database and relaxing it with the learned potential PET-OMat", "slab": {"atoms": 42, "thickness_A": 23.9, "surface_cell": {"a": 6.6, "b": 6.7, "gamma": 90.0}}}, "ground_state": {"method": "r²SCAN+rVV10", "program": "dft", "energy_above_hull_meV_per_atom": 11, "magnetic_order": "none"}, "notes_on_the_results": {"notes": ["Relaxed in a learned potential, the crystal itself gains a little by distorting, which may have lowered this surface energy by up to 0.03 J/m²."]}, "run_times": {"this_property": ["The learned potential PET-OMat, first guess at the structure, which DFT may not use (14 atoms): 8 s on 4 vCPUs (Intel Xeon).", "The learned potential PET-OMat, screening and relaxations of candidate slabs, 3 runs (at most 128 atoms): from 61 s (1 face) to 7.8 min (13 faces) on 16 vCPUs, summing to 9.9 min.", "r²SCAN+rVV10 relaxation in a fixed cell, 6 runs (cell with vacuum): from 13 s (28 atoms, 9 k-points, 4 steps) to 29 s (42 atoms, 6 k-points, 6 steps) on 16 vCPUs (AMD EPYC), summing to 2.0 min.", "r²SCAN+rVV10 single point, 7 runs (cell with vacuum): from 8 s (28 atoms, 9 k-points) to 30 s (42 atoms, 12 k-points) on 16 vCPUs, summing to 1.8 min.", "r²SCAN+rVV10 single point, 5 runs: from 11 s (14 atoms, 45 k-points) to 22 s (28 atoms, 4 k-points, cell with vacuum) on 4 vCPUs (AMD EPYC), summing to 78 s.", "r²SCAN+rVV10 single point with band energies, 3 runs (42 atoms, cell with vacuum): from 25 s (12 k-points, bands at 16 k-points) to 38 s (12 k-points, bands at 20 k-points) on 16 vCPUs (AMD EPYC), summing to 94 s.", "r²SCAN+rVV10 single point with band energies (14 atoms, 24 k-points, bands at 1 k-point): 9 s on 4 vCPUs (Intel Xeon).", "HSE06 single point with band energies (14 atoms, 24 k-points, bands at 3 k-points): 16 s on 16 vCPUs (AMD EPYC).", "HSE06 single point, 3 runs (28 atoms, 4 k-points, cell with vacuum): 22 to 45 s each on 16 vCPUs, summing to 96 s.", "Together these used 4.7 vCPU-hours.", "These runs were for 3 cuts of its faces together."]}}